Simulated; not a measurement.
{"series": "the reactions of one O vacancy (at O100, a vacancy of O) in a stack of amorphous Al₂O₃ on bixbyite In₂O₃(001), by the reagent", "what_changes": "the reagent", "about": "These values are gathered from the members' own records, and the series may have further members that aren't given here. A pair of members is compared in the methods that have both. The methods disagree on it if two put it in opposite orders, each by more than any stated margin, and it's otherwise too close to tell if one is within that margin. Signs are counted likewise. A percentage is null where the mean size is within the margin. Agreement between methods doesn't show that they're right.", "quantities": [{"quantity": "the barrier from the start, in eV", "methods_and_checks": [{"for": ["H that leaves", "a proton that strips its H"], "about": "Plane-wave PAW DFT, with waves that fade out about a cutoff of 510 eV and end at 561, the one k-point (¼, ¼, ¼) and 0.01 eV of Gaussian smearing. A learned potential proposed each route, and r²SCAN and HSE06 each relaxed its ends and its elastic band, unless a member's note says otherwise. The other hybrids are single points on HSE06's path, and the other functionals on r²SCAN's. Each member has its own lowest route, so the partner atoms can differ, as well as what the series changes. A route has a start and an end. Each is this route's own local minimum, with the reactants or the products side by side, and their lowest form can lie well under it. Against 10 measured activation energies of H₂'s reaction with dangling bonds and of the H's loss, with zero-point terms, HSE06 was 0.35 eV off on average (16% of their size). That missed our marks, but beat predicting no change between like cases. The others' mean misses were: HISS 0.36 eV (17%), r²SCAN 0.39 eV (18%). At the Si and Ge of a channel, its barriers counted from H₂ in the gas were on average 0.33 eV too low (21%), and its energies to free an H atom 0.48 eV too high (18%). Some of the measured barriers count from H₂ dissolved in the oxide, which could move that first error by 0.1 eV (6%) either way. Those are all in Si, SiGe, SiC or SiO₂, and no other material's, passivant's or step's energy was checked. On amorphous Al₂O₃ on bixbyite In₂O₃(001): The disorder of so small a cell leaves a built-in field of about 0.5 V/nm in the film, in HSE06, which shifts its levels with depth."}, {"for": ["H₂"], "about": "Plane-wave PAW DFT, with waves that fade out about a cutoff of 510 eV and end at 561, the one k-point (¼, ¼, ¼) and 0.01 eV of Gaussian smearing. A learned potential proposed each route, and r²SCAN and HSE06 each relaxed its ends and its elastic band, unless a member's note says otherwise. The other hybrids are single points on HSE06's path, and the other functionals on r²SCAN's. Each member has its own lowest route, so the partner atoms can differ, as well as what the series changes. A route has a start and an end. Each is this route's own local minimum, with the reactants or the products side by side, and their lowest form can lie well under it. A site alone was relaxed once from the clean stack's structure, with no search for lower forms. Against 10 measured activation energies of H₂'s reaction with dangling bonds and of the H's loss, with zero-point terms, HSE06 was 0.35 eV off on average (16% of their size). That missed our marks, but beat predicting no change between like cases. The others' mean misses were: HISS 0.36 eV (17%), r²SCAN 0.39 eV (18%). At the Si and Ge of a channel, its barriers counted from H₂ in the gas were on average 0.33 eV too low (21%), and its energies to free an H atom 0.48 eV too high (18%). Some of the measured barriers count from H₂ dissolved in the oxide, which could move that first error by 0.1 eV (6%) either way. Those are all in Si, SiGe, SiC or SiO₂, and no other material's, passivant's or step's energy was checked. On amorphous Al₂O₃ on bixbyite In₂O₃(001): The disorder of so small a cell leaves a built-in field of about 0.5 V/nm in the film, in HSE06, which shifts its levels with depth."}], "members": [{"member": "H that leaves", "note": "The step is H in the O vacancy → the vacancy + H on a nearby anion, in a cell of charge +1. In r²SCAN another route's end, with the products placed otherwise, lies 0.19 eV under this one's, so the barrier from there is that much higher.", "HSE06": 1.71, "HISS": 2.0, "r²SCAN": 1.68}, {"member": "H₂", "note": "The step is the O vacancy + H₂ → 2 H on its cations. In r²SCAN another route's end, with the products placed otherwise, lies 0.05 eV under this one's, so the barrier from there is that much higher.", "HSE06": 0.43, "HISS": 0.4, "r²SCAN": 0.4, "r²SCAN+rVV10": 0.4, "RPBE": 0.49}, {"member": "a proton that strips its H", "note": "The step is H in the O vacancy + H on a nearby anion → the vacancy + H₂, in a cell of charge +2. In r²SCAN another route's start, with the reactants placed otherwise, lies 0.18 eV under this one's, so the barrier from there is that much higher. The two paths differ in whether In39–H231 and In34–O97 change, so some of the functionals' spread may come from that.", "HSE06": 0.73, "HISS": 0.84, "r²SCAN": 0.61}], "agreement": {"margin": 0.05, "all methods": {"on_each_member's_sign": {"agree": 3, "disagree": 0}, "on_each_pair's_order": {"agree": 3, "disagree": 0}}, "HISS against HSE06": {"on_each_member's_sign": {"agree": 3, "disagree": 0}, "on_each_pair's_order": {"agree": 3, "disagree": 0}, "mean_difference": 0.123, "mean_absolute_difference_as_percent_of_the_mean_size": 15.0, "mean_absolute_difference_in_changes_between_members_as_percent_of_their_mean_size": 25.0}, "r²SCAN against HSE06": {"on_each_member's_sign": {"agree": 3, "disagree": 0}, "on_each_pair's_order": {"agree": 3, "disagree": 0}, "mean_difference": -0.06, "mean_absolute_difference_as_percent_of_the_mean_size": 6.3, "mean_absolute_difference_in_changes_between_members_as_percent_of_their_mean_size": 7.0}}}, {"quantity": "the reverse barrier, in eV", "methods_and_checks": [{"for": ["H that leaves", "a proton that strips its H"], "about": "Plane-wave PAW DFT, with waves that fade out about a cutoff of 510 eV and end at 561, the one k-point (¼, ¼, ¼) and 0.01 eV of Gaussian smearing. A learned potential proposed each route, and r²SCAN and HSE06 each relaxed its ends and its elastic band, unless a member's note says otherwise. The other hybrids are single points on HSE06's path, and the other functionals on r²SCAN's. Each member has its own lowest route, so the partner atoms can differ, as well as what the series changes. A route has a start and an end. Each is this route's own local minimum, with the reactants or the products side by side, and their lowest form can lie well under it. Against 10 measured activation energies of H₂'s reaction with dangling bonds and of the H's loss, with zero-point terms, HSE06 was 0.35 eV off on average (16% of their size). That missed our marks, but beat predicting no change between like cases. The others' mean misses were: HISS 0.36 eV (17%), r²SCAN 0.39 eV (18%). At the Si and Ge of a channel, its barriers counted from H₂ in the gas were on average 0.33 eV too low (21%), and its energies to free an H atom 0.48 eV too high (18%). Some of the measured barriers count from H₂ dissolved in the oxide, which could move that first error by 0.1 eV (6%) either way. Those are all in Si, SiGe, SiC or SiO₂, and no other material's, passivant's or step's energy was checked. On amorphous Al₂O₃ on bixbyite In₂O₃(001): The disorder of so small a cell leaves a built-in field of about 0.5 V/nm in the film, in HSE06, which shifts its levels with depth."}, {"for": ["H₂"], "about": "Plane-wave PAW DFT, with waves that fade out about a cutoff of 510 eV and end at 561, the one k-point (¼, ¼, ¼) and 0.01 eV of Gaussian smearing. A learned potential proposed each route, and r²SCAN and HSE06 each relaxed its ends and its elastic band, unless a member's note says otherwise. The other hybrids are single points on HSE06's path, and the other functionals on r²SCAN's. Each member has its own lowest route, so the partner atoms can differ, as well as what the series changes. A route has a start and an end. Each is this route's own local minimum, with the reactants or the products side by side, and their lowest form can lie well under it. A site alone was relaxed once from the clean stack's structure, with no search for lower forms. Against 10 measured activation energies of H₂'s reaction with dangling bonds and of the H's loss, with zero-point terms, HSE06 was 0.35 eV off on average (16% of their size). That missed our marks, but beat predicting no change between like cases. The others' mean misses were: HISS 0.36 eV (17%), r²SCAN 0.39 eV (18%). At the Si and Ge of a channel, its barriers counted from H₂ in the gas were on average 0.33 eV too low (21%), and its energies to free an H atom 0.48 eV too high (18%). Some of the measured barriers count from H₂ dissolved in the oxide, which could move that first error by 0.1 eV (6%) either way. Those are all in Si, SiGe, SiC or SiO₂, and no other material's, passivant's or step's energy was checked. On amorphous Al₂O₃ on bixbyite In₂O₃(001): The disorder of so small a cell leaves a built-in field of about 0.5 V/nm in the film, in HSE06, which shifts its levels with depth."}], "members": [{"member": "H that leaves", "note": "The step is H in the O vacancy → the vacancy + H on a nearby anion, in a cell of charge +1. In r²SCAN another route's end, with the products placed otherwise, lies 0.19 eV under this one's, so the barrier from there is that much higher.", "HSE06": 0.81, "HISS": 0.91, "r²SCAN": 0.7}, {"member": "H₂", "note": "The step is the O vacancy + H₂ → 2 H on its cations. In r²SCAN another route's end, with the products placed otherwise, lies 0.05 eV under this one's, so the barrier from there is that much higher.", "HSE06": 1.35, "HISS": 1.55, "r²SCAN": 1.31, "r²SCAN+rVV10": 1.3, "RPBE": 1.19}, {"member": "a proton that strips its H", "note": "The step is H in the O vacancy + H on a nearby anion → the vacancy + H₂, in a cell of charge +2. In r²SCAN another route's start, with the reactants placed otherwise, lies 0.18 eV under this one's, so the barrier from there is that much higher. The two paths differ in whether In39–H231 and In34–O97 change, so some of the functionals' spread may come from that.", "HSE06": 0.17, "HISS": 0.24, "r²SCAN": 0.15}], "agreement": {"margin": 0.05, "all methods": {"on_each_member's_sign": {"agree": 3, "disagree": 0}, "on_each_pair's_order": {"agree": 3, "disagree": 0}}, "HISS against HSE06": {"on_each_member's_sign": {"agree": 3, "disagree": 0}, "on_each_pair's_order": {"agree": 3, "disagree": 0}, "mean_difference": 0.123, "mean_absolute_difference_as_percent_of_the_mean_size": 15.9, "mean_absolute_difference_in_changes_between_members_as_percent_of_their_mean_size": 11.0}, "r²SCAN against HSE06": {"on_each_member's_sign": {"agree": 3, "disagree": 0}, "on_each_pair's_order": {"agree": 3, "disagree": 0}, "mean_difference": -0.0567, "mean_absolute_difference_as_percent_of_the_mean_size": 7.3, "mean_absolute_difference_in_changes_between_members_as_percent_of_their_mean_size": 7.6}}}, {"quantity": "the reaction energy, in eV", "methods_and_checks": [{"for": ["H that leaves", "a proton that strips its H"], "about": "Plane-wave PAW DFT, with waves that fade out about a cutoff of 510 eV and end at 561, the one k-point (¼, ¼, ¼) and 0.01 eV of Gaussian smearing. A learned potential proposed each route, and r²SCAN and HSE06 each relaxed its ends and its elastic band, unless a member's note says otherwise. The other hybrids are single points on HSE06's path, and the other functionals on r²SCAN's. Each member has its own lowest route, so the partner atoms can differ, as well as what the series changes. A route has a start and an end. Each is this route's own local minimum, with the reactants or the products side by side, and their lowest form can lie well under it. Against 10 measured activation energies of H₂'s reaction with dangling bonds and of the H's loss, with zero-point terms, HSE06 was 0.35 eV off on average (16% of their size). That missed our marks, but beat predicting no change between like cases. The others' mean misses were: HISS 0.36 eV (17%), r²SCAN 0.39 eV (18%). At the Si and Ge of a channel, its barriers counted from H₂ in the gas were on average 0.33 eV too low (21%), and its energies to free an H atom 0.48 eV too high (18%). Some of the measured barriers count from H₂ dissolved in the oxide, which could move that first error by 0.1 eV (6%) either way. Those are all in Si, SiGe, SiC or SiO₂, and no other material's, passivant's or step's energy was checked. On amorphous Al₂O₃ on bixbyite In₂O₃(001): The disorder of so small a cell leaves a built-in field of about 0.5 V/nm in the film, in HSE06, which shifts its levels with depth."}, {"for": ["H₂"], "about": "Plane-wave PAW DFT, with waves that fade out about a cutoff of 510 eV and end at 561, the one k-point (¼, ¼, ¼) and 0.01 eV of Gaussian smearing. A learned potential proposed each route, and r²SCAN and HSE06 each relaxed its ends and its elastic band, unless a member's note says otherwise. The other hybrids are single points on HSE06's path, and the other functionals on r²SCAN's. Each member has its own lowest route, so the partner atoms can differ, as well as what the series changes. A route has a start and an end. Each is this route's own local minimum, with the reactants or the products side by side, and their lowest form can lie well under it. A site alone was relaxed once from the clean stack's structure, with no search for lower forms. Against 10 measured activation energies of H₂'s reaction with dangling bonds and of the H's loss, with zero-point terms, HSE06 was 0.35 eV off on average (16% of their size). That missed our marks, but beat predicting no change between like cases. The others' mean misses were: HISS 0.36 eV (17%), r²SCAN 0.39 eV (18%). At the Si and Ge of a channel, its barriers counted from H₂ in the gas were on average 0.33 eV too low (21%), and its energies to free an H atom 0.48 eV too high (18%). Some of the measured barriers count from H₂ dissolved in the oxide, which could move that first error by 0.1 eV (6%) either way. Those are all in Si, SiGe, SiC or SiO₂, and no other material's, passivant's or step's energy was checked. On amorphous Al₂O₃ on bixbyite In₂O₃(001): The disorder of so small a cell leaves a built-in field of about 0.5 V/nm in the film, in HSE06, which shifts its levels with depth."}], "members": [{"member": "H that leaves", "note": "The step is H in the O vacancy → the vacancy + H on a nearby anion, in a cell of charge +1. In r²SCAN another route's end, with the products placed otherwise, lies 0.19 eV under this one's, so the barrier from there is that much higher.", "HSE06": 0.91, "HISS": 1.09, "r²SCAN": 0.98}, {"member": "H₂", "note": "The step is the O vacancy + H₂ → 2 H on its cations. In r²SCAN another route's end, with the products placed otherwise, lies 0.05 eV under this one's, so the barrier from there is that much higher.", "HSE06": -0.92, "HISS": -1.15, "r²SCAN": -0.91, "r²SCAN+rVV10": -0.89, "RPBE": -0.71}, {"member": "a proton that strips its H", "note": "The step is H in the O vacancy + H on a nearby anion → the vacancy + H₂, in a cell of charge +2. In r²SCAN another route's start, with the reactants placed otherwise, lies 0.18 eV under this one's, so the barrier from there is that much higher. The two paths differ in whether In39–H231 and In34–O97 change, so some of the functionals' spread may come from that.", "HSE06": 0.56, "HISS": 0.6, "r²SCAN": 0.46}], "agreement": {"margin": 0.05, "all methods": {"on_each_member's_sign": {"agree": 3, "disagree": 0}, "on_each_pair's_order": {"agree": 3, "disagree": 0}}, "HISS against HSE06": {"on_each_member's_sign": {"agree": 3, "disagree": 0}, "on_each_pair's_order": {"agree": 3, "disagree": 0}, "mean_difference": -0.00333, "mean_absolute_difference_as_percent_of_the_mean_size": 18.8, "mean_absolute_difference_in_changes_between_members_as_percent_of_their_mean_size": 22.4}, "r²SCAN against HSE06": {"on_each_member's_sign": {"agree": 3, "disagree": 0}, "on_each_pair's_order": {"agree": 3, "disagree": 0}, "mean_difference": -0.00667, "mean_absolute_difference_as_percent_of_the_mean_size": 7.5, "mean_absolute_difference_in_changes_between_members_as_percent_of_their_mean_size": 9.3}}}]}